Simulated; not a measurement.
{"material": "amorphous B₅₄Al₂₈Mg₁₃Si₅ oxynitride with 25% N", "nominal_atomic_percent": {"Al": 12.19, "B": 23.5, "Mg": 5.66, "N": 14.12, "O": 42.36, "Si": 2.18}, "how_its_cells_were_made": "The learned potential PET-MAD-S 1.6 cooled 6 melts of about 100 atoms (starting temperature 3000 to 4100 K) at 84 to 110 K/ps, with its pressure corrected to DFT's, to 45% of their starting temperature, and then to 300 K in a few ps. VASP, in r²SCAN+rVV10 without spin, then relaxed each glass's atoms and volume at 0 K. Springs kept the hot anions from pairing. So fast a quench leaves more disorder than a real glass has, and the composition may really crystallise or unmix.", "caution": "Some of these results are doubtful; see the notes after them.", "cell": "Number 2 of 6. One cell's values scatter about the glass's.", "atoms_in_the_cell": {"Al": 13, "B": 23, "Mg": 5, "N": 14, "O": 42, "Si": 2}, "structure": {"method": "A learned potential's quench, last relaxed in r²SCAN+rVV10 by our DFT code.", "cubic_cell_side_angstrom": 10.352, "positions_angstrom": {"Al": [[1.35, 2.39, 7.94], [0.25, 2.37, 3.96], [6.2, 0.44, 2.26], [2.73, 9.95, 6.66], [0.31, 9.57, 8.12], [6.88, 4.61, 7.32], [3.73, 9.97, 3.93], [9.14, 7.23, 8.44], [3.07, 0.11, 1.26], [2.03, 7.01, 7.5], [8.79, 2.15, 8.92], [0.69, 9.48, 3.12], [5.42, 8.43, 0.82]], "B": [[6.48, 6.24, 1.0], [8.73, 5.46, 6.19], [7.42, 2.57, 0.88], [9.02, 5.98, 0.83], [5.0, 6.72, 2.78], [0.99, 5.59, 1.38], [3.01, 4.38, 1.99], [9.66, 3.14, 6.63], [5.3, 7.87, 4.96], [1.83, 7.82, 5.03], [2.91, 3.36, 4.1], [4.33, 9.68, 9.02], [0.3, 5.94, 9.49], [6.51, 3.83, 9.39], [7.56, 0.59, 4.76], [3.21, 1.96, 5.98], [7.53, 9.02, 2.85], [0.31, 9.06, 0.46], [5.5, 8.81, 7.27], [1.49, 0.72, 10.07], [5.99, 5.35, 4.7], [2.73, 2.95, 10.32], [0.32, 0.84, 5.52]], "Mg": [[5.46, 3.73, 2.2], [9.26, 8.2, 5.2], [8.46, 6.05, 3.35], [3.69, 4.97, 9.38], [3.69, 5.23, 6.12]], "N": [[0.2, 2.32, 5.91], [4.36, 9.67, 10.34], [4.35, 9.56, 7.66], [9.27, 6.01, 9.84], [3.54, 3.88, 0.78], [5.27, 6.57, 4.21], [0.05, 0.55, 4.16], [3.26, 3.28, 5.48], [6.87, 4.56, 3.9], [2.44, 1.62, 0.32], [8.53, 3.97, 6.1], [6.81, 9.19, 1.66], [9.25, 8.6, 7.23], [1.51, 9.81, 0.29]], "O": [[1.87, 8.72, 7.82], [10.2, 8.8, 1.72], [8.46, 0.7, 8.08], [5.65, 4.65, 8.75], [7.37, 3.22, 8.49], [1.32, 5.75, 0.05], [5.75, 5.02, 6.04], [8.53, 2.13, 0.3], [3.74, 4.12, 3.2], [2.27, 3.46, 9.07], [0.65, 0.99, 8.93], [0.71, 8.09, 4.29], [9.97, 3.2, 8.03], [7.71, 10.04, 5.75], [0.83, 10.35, 6.47], [9.17, 6.2, 5.2], [7.79, 6.03, 1.44], [8.13, 5.95, 7.37], [6.71, 2.09, 1.93], [1.83, 2.85, 3.47], [8.12, 8.04, 3.56], [3.46, 0.78, 5.29], [4.4, 7.73, 2.14], [6.1, 7.0, 10.33], [10.02, 5.76, 1.8], [5.2, 9.06, 4.35], [1.98, 6.65, 5.74], [2.76, 1.55, 7.25], [7.35, 1.92, 4.94], [9.2, 3.32, 3.5], [0.51, 6.35, 8.19], [2.79, 8.79, 5.21], [5.56, 5.72, 1.92], [5.54, 7.82, 6.31], [6.67, 9.05, 7.98], [9.98, 8.69, 9.62], [2.38, 9.82, 2.8], [7.5, 0.07, 3.49], [1.94, 5.22, 2.25], [6.67, 3.69, 0.38], [3.35, 6.02, 7.88], [4.49, 0.58, 2.53]], "Si": [[7.94, 3.4, 4.51], [8.0, 9.71, 7.33]]}}, "density": {"method": "The volume that VASP's r²SCAN+rVV10 gave after the learned potential's quench.", "known_error": "It was 4% from the measured density (root mean square) in 45 oxide glasses and dense films.", "g_per_cm3": 2.46}, "thermal_conductivity": {"method": "Calculated by the harmonic theory of Allen and Feldman, in r²SCAN+rVV10 without spin, by our plane-wave PAW DFT code. That relaxed the cell's atoms again at its volume, to 0.003 eV/Å, and found its force constants by perturbation theory, at 500 eV and Γ. They were interpolated to 4×4×4 wavevectors, with the long-ranged forces of the Born charges. A mode's diffusivity sums its couplings to the others by the heat flux, and we gave that sum's delta function a Gaussian's standard deviation of 1.8 meV, which is four spacings of the lower half of the modes. The modes have Bose–Einstein statistics, and the structure is frozen at every temperature. Anharmonicity, the long free paths of sound waves, any electrons' heat and a film's interfaces are left out.", "known_error": "It usually reads low, and it failed its check on films. For about 55 bulk oxide glasses at room temperature, it gave a median 0.8 of the measured value, and 0.65 to 1.1 for eight in ten. About a quarter of those were measured as diffusivities, which we multiplied by our own heat capacities. For 19 oxide and nitride films the median was 0.8 too, but that range was 0.5 to 1.6, and it predicted the changes between one laboratory's films no better than assuming none. In–Zn and In–Ga–Zn oxides read 0.45 to 0.75, and no oxide of Hf or Zr could be checked. Other temperatures are nearly unchecked, and the cold values can be much lower still, as Si₃N₄'s was at 100 K.", "at_300_k_w_per_m_k": 0.919, "along_x_y_and_z_at_300_k_w_per_m_k": [0.801, 0.91, 1.05], "by_temperature_w_per_m_k": {"100 K": 0.423, "150 K": 0.612, "200 K": 0.747, "250 K": 0.846, "300 K": 0.919, "400 K": 1.02, "500 K": 1.08, "600 K": 1.12}}, "dielectric_response": {"method": "Perturbation theory in r²SCAN+rVV10 by our DFT code, on a shifted 2×2×2 mesh, with the ions' part from the harmonic modes at Γ. One soft mode can dominate that part in a cell.", "known_error": "These weren't themselves checked against measurements. In 356 oxide cells both constants were a median 2% above those of a method in VASP, whose static constant erred by about 25% against measured oxides. That one was 1.6 to 1.8 times too high for five of nine films with much La or Zr, and only 0.4 to 0.6 of the four highest measured constants, those of Nb₂O₅, SrTa₂O₆, LaLuO₃ and a bismuth borate.", "electronic_dielectric_constant": 2.75, "static_dielectric_constant": 7.31, "mean_born_charges_e": {"Al": 2.74, "B": 2.05, "Mg": 2.14, "N": -1.99, "O": -1.71, "Si": 3.08}}, "notes_on_the_results": {"caution": ["In this cell, as last relaxed in r²SCAN+rVV10 by our DFT code, boron has only two neighbours within 2 Å at 1 of 23 sites. The learned potential's fast quench often leaves such atoms, which a real glass needn't have. In r²SCAN+rVV10, cells with them typically have a harmonic mode at 1,800 to 2,100 cm⁻¹, which cells without them lack."]}, "run_times": ["r²SCAN+rVV10 relaxation, perturbation theory with a field and Allen–Feldman sums in our DFT code (99 atoms): 445 s on 16 vCPUs (AMD EPYC)."]}